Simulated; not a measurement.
{"formula": "PbReO4Cl", "space_group": "Pmn2_1", "property": "piezoelectric response", "method": {"name": "r²SCAN, from the Berry phases and stresses of strained cells, the Born charges and the vibrations at Γ, at 0 K", "program": "dft", "known_error": "In our tests of r²SCAN on three crystals like wurtzite, d₃₃ was 2 to 20% from the measured one, and a soft crystal's coefficients, or those whose electrons' and atoms' parts largely cancel, can be much further off."}, "notes": ["The coefficients are the independent ones of one domain, in Voigt's notation, with x along a and y in the plane of a and b. e is for a held strain, and d for a free crystal. Both change sign in the inverted crystal.", "The values leave out spin–orbit coupling.", "The remaining notes are on the crystal's structure and ground state.", "The gap in r²SCAN is typically 20 to 30% too narrow, by our tests.", "With spin–orbit coupling a gap in r²SCAN is usually too narrow, so it needn't be nearer the real one than the gap without."], "values": {"largest_longitudinal_e_C_per_m2": 1.61, "largest_longitudinal_d_pC_per_N": 60.4, "largest_shear_d_pC_per_N": 49.9, "size_of_hydrostatic_d_pC_per_N": 61.0, "largest_longitudinal_g_mV_m_per_N": 283, "largest_thickness_coupling_k2_percent": 45.5, "largest_shear_thickness_coupling_k2_percent": 12.0, "largest_clamped_film_e31f_C_per_m2": 0.62, "largest_harvesting_figure_GPa": 2.1, "e_C_per_m2": {"e15": 0.72, "e24": 0.36, "e31": 0.92, "e32": 0.81, "e33": 1.61}, "d_pC_per_N": {"d15": 49.9, "d24": 18.5, "d31": 4.9, "d32": -4.3, "d33": 60.4}, "elastic_constants_GPa": {"C11": 60.8, "C12": 18.1, "C13": 11.6, "C22": 61.9, "C23": 16.3, "C33": 26.8, "C44": 19.2, "C55": 14.3, "C66": 9.5}}, "structure": {"cell": {"a": 5.718, "b": 9.446, "c": 4.516}, "sites": [["Pb", "2a", 0, 0.1774, 0], ["Re", "2a", 0, 0.6301, 0.0079], ["O", "2a", 0, 0.4559, 0.8926], ["O", "2a", 0, 0.6291, 0.3868], ["O", "4b", 0.2483, 0.2807, 0.3981], ["Cl", "2a", 0, 0.9632, 0.4337]], "relaxed_in": "r²SCAN", "starting_structure": "a measured one from the Crystallography Open Database"}, "ground_state": {"method": "r²SCAN", "program": "dft", "energy_above_hull_meV_per_atom": 0, "magnetic_order": "none"}, "notes_on_the_results": {"notes": ["The longitudinal e is largest in size along c, at +1.61 C/m². Of that, −0.35 comes from the electrons with the atoms held, and +1.96 from the atoms' shifts.", "A plate's most nearly longitudinal thickness vibration has a coupling k² of up to 45.5%, with the plate's normal along c. Along it, the static permittivity with the cell held is 13.1, and the stiffness against stretching is 27 GPa. A shear thickness vibration's k² is up to 12.0%, with the normal along (x, y, z) = (0.00, 0.55, 0.83). Its motion is along (x, y, z) = (0.00, 0.72, −0.69), with an e of 0.46 C/m² in size and a stiffness at zero field of 12.2 GPa. The static permittivity along that normal is 14.7.", "In a film that its substrate holds in the plane, the transverse coefficient e₃₁,f, which is the charge on its faces for a stretch in the plane, is up to 0.62 C/m² in size, with the film's normal along (x, y, z) = (0.00, 0.73, 0.69). With that normal, e₃₁,f is +0.62 C/m² for a stretch along (x, y, z) = (0.00, −0.69, 0.73), against +0.34 for one across that. Of the +0.62, −0.19 comes from the electrons with the atoms held, and +0.81 from the atoms' shifts. The harvesting figure e₃₁,f²/ε is up to 2.1 GPa, with the normal along (x, y, z) = (0.00, 0.74, 0.68), where the film's relative permittivity is 20.4.", "In size, the largest longitudinal d is 60.4 pC/N, along c. The largest voltage coefficient g of a plate with electrodes on its faces, which is d over the free crystal's permittivity, both along its normal, is 283 mV m/N, along c. The largest shear coefficient of any cut is 49.9 pC/N in size, with the field along a, and the shear in a plane that contains the field. The hydrostatic coefficient, which is the polarisation that an equal pressure on all sides gives, is 61.0 pC/N in size. The least principal strain coefficient for a field along the polar axis is too unsure to count as a result, since a small error in the forces would change it by more than a quarter. The smaller entries of d are as uncertain, though the largest is firm.", "Those oversensitive figures came out as follows: the least principal strain coefficient −4.3 pC/N."]}, "run_times": {"this_property": ["r²SCAN DFPT Γ-point phonons, permittivity and Born charges with their ground state (14 atoms, 40 k-points, further k-points of its own for the field's response): 72 s on 16 vCPUs (Intel Xeon).", "r²SCAN DFPT Γ-point phonons with their ground state (14 atoms, 144 k-points): 81 s on 16 vCPUs (Intel Xeon).", "r²SCAN single point with Berry-phase polarisation, 7 runs (14 atoms, 90 k-points): 23 to 36 s each on 4 vCPUs (Intel Xeon), summing to 3.3 min.", "Together these used 54 vCPU-minutes."]}}